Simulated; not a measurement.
{"formula": "AuIn2Se", "space_group": "Cmc2_1", "property": "relaxed structure and formation energy", "method": {"name": "r²SCAN+rVV10", "program": "dft"}, "notes": ["A learned potential took the relaxation's first steps, and DFT finished it. No distortion of lower symmetry was looked for, except any that an order of spins or orbitals brings, so the crystal may be unstable against one.", "The values with spin–orbit coupling rest on a further run, with no atom moved. All the others leave it out.", "The hull is built from a list of measured and predicted phases of these elements, in the same method. Most of those were relaxed by a learned potential and then loosely by DFT, which in a few left the potential's cell as it was.", "In our tests the cohesive energies of 22 transition metals missed by 0.4 eV per atom on average, and a compound carries its elements' errors in proportion.", "The states at the Fermi level are averaged over about 0.1 eV.", "A label such as In1 counts that element's sites, in the structure's order.", "The formation energy is relative to fcc Au, fcc In and trigonal Se.", "Our list of phases has no other structure of this formula, so none was compared."], "structure": {"cell": {"a": 4.131, "b": 18.036, "c": 5.512}, "sites": [["Au", "4a", 0, 0.0234, 0], ["In", "4a", 0, 0.1633, 0.1639], ["In", "4a", 0, 0.4385, 0.2003], ["Se", "4a", 0, 0.3059, 0.978]], "relaxed_in": "r²SCAN+rVV10", "before_relaxation": {"source": "a calculated one from the Alexandria database", "space_group": "Cmc2_1", "cell": {"a": 4.212, "b": 18.201, "c": 5.711}, "sites": [["Au", "4a", 0, 0.0261, 0], ["In", "4a", 0, 0.165, 0.1776], ["In", "4a", 0, 0.4413, 0.1989], ["Se", "4a", 0, 0.307, 0.9866]]}}, "values": {"formation_energy_eV_per_atom": -0.406, "energy_above_hull_meV_per_atom": 53, "cohesive_energy_eV_per_atom": 3.36, "band_gap_eV": 0.0, "states_at_fermi_level_per_eV_per_atom": 0.15, "unenhanced_sommerfeld_coefficient_mJ_per_K2_per_mol_of_atoms": 0.36, "density_g_per_cm3": 8.18, "volume_Å3_per_atom": 25.67, "magnetic_order": "none", "formation_energy_with_spin_orbit_eV_per_atom": -0.413, "band_gap_with_spin_orbit_eV": 0.0, "states_at_fermi_level_with_spin_orbit_per_eV_per_atom": 0.16, "dimensions_of_bonding": 3, "is_polar": true, "nearest_neighbours_Å": {"Au–In": 2.68, "In–Se": 2.69}, "neighbours": {"Au": "5 In (1 at 2.68, 2 at 2.73 and 2 at 2.80 Å) and 2 Au at 2.88 Å", "In1": "1 Au at 2.68 Å and 3 Se (2 at 2.75 and 1 at 2.77 Å) [InSe₃, with angles of 93 and 97°]", "In2": "1 Se at 2.69 Å and 4 Au (2 at 2.73 and 2 at 2.80 Å)", "Se": "4 In (1 at 2.69, 2 at 2.75 and 1 at 2.77 Å)"}, "shortest_distances_of_other_pairs_Å": {"In–In": 3.54}, "lowest_mixture_of_other_formulas": [{"formula": "AuIn", "space_group": "Cmcm", "share_of_atoms": 0.5, "formation_energy_eV_per_atom": -0.265, "structure_is_from": "OQMD"}, {"formula": "InSe", "space_group": "R3m", "share_of_atoms": 0.5, "formation_energy_eV_per_atom": -0.654, "structure_is_from": "the Materials Project"}], "energy_above_that_mixture_meV_per_atom": 53}, "notes_on_the_results": {"notes": ["Through its 3 Se, In1 shares corners with 9 In (In–Se–In 96 to 131°). Through its 1 Se, In2 shares corners with 3 In (In–Se–In 96 to 131°). That count leaves out Au.", "No moments survive from a start with parallel spins."], "on_the_method": {"known_error": "On compounds with a large volume per atom in our tests, it missed measured formation enthalpies by 0.06 eV per atom and volumes by 1.7% on average. Its competing phases and elements may have used any of our builds. Put on one zero, their energies agreed within 0.13 meV per atom in nine of ten, but about one magnetic run in fifty ended in another state."}}, "run_times": {"relaxation_and_ground_state": ["The learned potential PET-MAD, first guess at the structure, which DFT may not use (8 atoms): 12 s on 4 vCPUs (AMD EPYC).", "r²SCAN+rVV10 single point, 3 runs (8 atoms): from 14 s (200 k-points, light settings) to 26 s (200 k-points, spin-polarised, light settings) on 4 vCPUs (AMD EPYC), summing to 58 s.", "r²SCAN+rVV10 single point (8 atoms, 450 k-points): 12 s on 16 vCPUs (AMD EPYC).", "r²SCAN+rVV10 relaxation, 2 runs (8 atoms): 15 s (216 k-points, 7 steps) and 17 s (450 k-points, 5 steps) on 16 vCPUs (AMD EPYC).", "r²SCAN+rVV10 single point with band energies (8 atoms, 240 k-points, bands at 186 k-points): 21 s on 16 vCPUs (AMD EPYC).", "r²SCAN+rVV10 single point with density of states (8 atoms, 144 k-points, 1,152-point k-mesh for the density of states): 17 s on 16 vCPUs (AMD EPYC).", "r²SCAN+rVV10+SOC single point with density of states (8 atoms, 144 k-points, 1,152-point k-mesh for the density of states): 33 s on 16 vCPUs (AMD EPYC).", "Together these used 35 vCPU-minutes."]}}